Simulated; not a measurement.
{"formula": "LaRhF6", "space_group": "Fm-3m", "property": "orbital make-up of the electronic states", "method": {"name": "r²SCAN, with Löwdin's projections of the states", "program": "our DFT code", "known_error": "In our tests on 61 crystals, our DFT code and VASP agreed within 0.05 eV on a centre and 1 point on a share nine times in ten, but another choice of orbitals often changes a share by 10 to 60% of itself, and typically moves a centre by 0.1 eV, or by 0.3 for an early metal's d and 0.7 for a metal's p."}, "notes": ["Our DFT code projects the states on free atoms' orbitals, made orthogonal by Löwdin's method, and our own script averages over energy, so counts and shares are approximate.", "A shell's centre is the mean energy of the middle 80% of its filled states, over all its element's atoms, and its marks are the means around their 10% and 90% points. Its count includes its share of the bonds, so a formally empty shell has one too.", "What a shell has below the lowest energy that is counted, as in the 2s bands of N, O and F, is left out, so its count can be short.", "Energies are from the valence-band top, and states are counted down to −12 eV. A shell may have gaps between its marks, so its centre is a mean and needn't be a level. Weight in a distant band can pull a mark far out, and the centre too.", "The shares of the highest filled and the lowest empty state are means over any states that are degenerate with them. Those within 0.3 eV can differ, since a flatter band nearby can outweigh that state.", "The rest of the states lies in shells that aren't named, such as most elements' outer s, or in no orbital, as between the atoms. Most metals' empty p shells aren't projected on, so their neighbours' counts and shares take in part of that weight.", "The d shell of La is wide enough to take in part of the neighbours' states, so its weight in the filled states can be too high.", "The f shell of La is empty in the free atom, so its count is mixed in from other states, and its weight in the filled states depends much on the projection.", "The remaining notes are on the crystal's structure and ground state.", "In our tests on compounds of Rh, Ir, Pd, Pt or Au with oxygen or a halogen, the gap in r²SCAN was typically 30 to 50% narrower than HSE06's, which may itself be too wide."], "structure": {"cell": {"a": 8.586}, "sites": [["La", "4a", 0, 0, 0], ["Rh", "4b", 0.5, 0.5, 0.5], ["F", "24e", 0.2702, 0, 0]], "relaxed_in": "r²SCAN", "starting_structure": "a calculated one from the Alexandria database"}, "values": {"filled_shells": {"La 5d": {"electrons_per_atom": 0.9, "centre_eV": -4.67, "lower_mark_eV": -6.4, "upper_mark_eV": -2.0}, "La 4f": {"electrons_per_atom": 0.2, "centre_eV": -4.06, "lower_mark_eV": -5.5, "upper_mark_eV": -1.4}, "Rh 4d": {"electrons_per_atom": 7.0, "centre_eV": -1.73, "lower_mark_eV": -5.9, "upper_mark_eV": 0.0}, "F 2p": {"electrons_per_atom": 5.5, "centre_eV": -4.16, "lower_mark_eV": -5.8, "upper_mark_eV": -2.9}}, "shares_within_0.3_eV_of_the_valence_band_top_percent": {"Rh 4d": 75, "F 2p": 22, "La 5d": 1, "the rest": 1}, "shares_within_0.3_eV_of_the_conduction_band_bottom_percent": {"Rh 4d": 66, "F 2p": 21, "La 5d": 4, "La 4f": 2, "the rest": 7}, "shares_of_the_highest_filled_state_percent": {"Rh 4d": 74, "F 2p": 26, "the rest": 1}, "shares_of_the_lowest_empty_state_percent": {"Rh 4d": 67, "F 2p": 17, "La 5d": 7, "the rest": 8}}, "ground_state": {"method": "r²SCAN", "program": "our DFT code", "energy_above_hull_meV_per_atom": 105, "magnetic_order": "none"}, "run_times": {"this_property": ["Our DFT code, r²SCAN single point with density of states (8 atoms, 5×5×5 k-mesh, 11×11×11 k-mesh for the density of states): 10 s on 4 vCPUs (AMD EPYC)."]}}